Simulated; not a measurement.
{"material": "amorphous Mg₀.₆Lu₀.₄O₁.₂ on 4H-SiC", "family": "amorphous insulators on GaN and silicon carbide", "design": {"channel": "4H-SiC", "host": "Mg", "guest": "Lu", "share": 0.4, "nitrogen": 0}, "what": "one periodic stack of amorphous Mg₀.₆Lu₀.₄O₁.₂ and 4H-SiC(0001), with two interfaces", "formula": "Lu20Mg30C120H24O72Si120", "method": "Quenched from the melt with the learned potential PET-MAD, and partly relaxed in r²SCAN with the channel's inner planes held. The barriers use this stack's line-up, HSE06 edges for the channel, and dielectric-dependent PBE0 edges for the vibrating glass. The channel is two mirrored halves, whose backs are capped with hydrogen and face each other across a gap.", "check_against_measurements": {"summary": "Barriers for holes were compared with 18 photoemission values from three groups, mostly of simple oxides on GaN. A change of insulator within one group's values was 0.63 eV off, against 1.03 eV for predicting no change, but among the metal oxides alone it was hardly better than predicting no change. Barriers for electrons failed the same check (1.6 eV off, no better than no change), and oxynitrides, the interface's own dipole and the other properties are unchecked.", "properties": {"barrier for holes": {"bar": "missed, with an error in a change of 0.63 eV, where 0.5 was allowed and predicting no change gives 1.03", "least_change_taken_as_resolved": "0.65 eV"}}, "failed": {"barrier for electrons": "an error in a change of 1.63 eV, against a bar of 0.50 and 1.60 for predicting no change"}}, "known_limit": "Against 12 measured cases on GaN and SiC, ten of this method's conduction edges were within about 0.8 eV, as often high as low. MgO's was about 3 eV too low, and that of an oxide of Al and Ti 1.5 eV too high. So a change in the barrier for electrons between insulators was no better than predicting none.", "caveats": ["By our own rule, a cell is partly crystallised if its cations' strongest Bragg peak is over half a perfect crystal's. Glassy ones have 0.15 to 0.4 of it, and some lie between.", "The hybrid's gaps of these glasses can miss those of real films by about 2 eV either way. Silica's is 9.9 eV against a measured 8.9 (Afanas'ev and Stesmans, 2000), and MgO's barriers on GaN are 2.3 eV for holes and 0.1 for electrons, against a measured 1.2 and 2.8 (Supardan and colleagues, 2019)."], "why_null": "On GaN, this method put the conduction edge about 3 eV too low for MgO, and 1.5 eV too high for an oxide of Al and Ti, so it gives no barrier for electrons for insulators like those.", "quench_ps": 13.8, "partly_crystallised": false, "strongest_bragg_peak_of_the_cations": 0.231, "barriers_ev": {"electrons": null, "holes": 2.204}, "r2scan_gap_at_one_k_point_ev": 2.472, "largest_force_left_ev_angstrom": 0.322, "structure_from_learned_potential": {"lattice_angstrom": [[9.228, 5.328, 0.0], [-9.228, 5.328, 0.0], [0.0, 0.0, 46.0]], "sites_fractional": [["Si", 0.0047, 0.5077, 0.5966], ["Si", 0.1635, 0.8381, 0.5948], ["Si", 0.9964, 0.9986, 0.5969], ["Si", 0.1612, 0.3289, 0.5966], ["Si", 0.3331, 0.6651, 0.5942], ["Si", 0.3371, 0.1679, 0.5947], ["Si", 0.4989, 0.4989, 0.5942], ["Si", 0.6632, 0.8322, 0.5968], ["Si", 0.4974, 0.9963, 0.5962], ["Si", 0.6673, 0.3359, 0.5945], ["Si", 0.8288, 0.6647, 0.5979], ["Si", 0.8294, 0.1695, 0.5972], ["C", 0.1684, 0.6716, 0.5819], ["C", 0.3339, 0.0001, 0.5817], ["C", 0.1651, 0.1642, 0.583], ["C", 0.3289, 0.4957, 0.5819], ["C", 0.4995, 0.8328, 0.582], ["C", 0.5008, 0.3341, 0.581], ["C", 0.6656, 0.6675, 0.5823], ["C", 0.8313, 0.0019, 0.5836], ["C", 0.6632, 0.1652, 0.5825], ["C", 0.8351, 0.5029, 0.5825], ["C", 0.9943, 0.8324, 0.5826], ["C", 0.9979, 0.3348, 0.5831], ["Si", 0.1667, 0.6675, 0.5409], ["Si", 0.3337, 0.9999, 0.5408], ["Si", 0.166, 0.166, 0.5413], ["Si", 0.3321, 0.4988, 0.5408], ["Si", 0.5002, 0.8335, 0.5409], ["Si", 0.5002, 0.3334, 0.5404], ["Si", 0.667, 0.6672, 0.5412], ["Si", 0.8331, 0.0004, 0.5417], ["Si", 0.6661, 0.1661, 0.5412], ["Si", 0.8339, 0.501, 0.5413], ["Si", 0.9983, 0.8329, 0.5413], ["Si", 0.9994, 0.3335, 0.5415], ["C", 0.1667, 0.5, 0.5274], ["C", 0.3333, 0.8333, 0.5274], ["C", 0.1667, 1.0, 0.5274], ["C", 0.3333, 0.3333, 0.5274], ["C", 0.5, 0.6667, 0.5274], ["C", 0.5, 0.1667, 0.5274], ["C", 0.6667, 0.5, 0.5274], ["C", 0.8333, 0.8333, 0.5274], ["C", 0.6667, 1.0, 0.5274], ["C", 0.8333, 0.3333, 0.5274], ["C", 0.0, 0.6667, 0.5274], ["C", 0.0, 0.1667, 0.5274], ["Si", 0.1667, 0.5, 0.4863], ["Si", 0.3333, 0.8333, 0.4863], ["Si", 0.1667, 1.0, 0.4863], ["Si", 0.3333, 0.3333, 0.4863], ["Si", 0.5, 0.6667, 0.4863], ["Si", 0.5, 0.1667, 0.4863], ["Si", 0.6667, 0.5, 0.4863], ["Si", 0.8333, 0.8333, 0.4863], ["Si", 0.6667, 1.0, 0.4863], ["Si", 0.8333, 0.3333, 0.4863], ["Si", 0.0, 0.6667, 0.4863], ["Si", 0.0, 0.1667, 0.4863], ["C", 0.1667, 0.6667, 0.4726], ["C", 0.3333, 0.0, 0.4726], ["C", 0.1667, 0.1667, 0.4726], ["C", 0.3333, 0.5, 0.4726], ["C", 0.5, 0.8333, 0.4726], ["C", 0.5, 0.3333, 0.4726], ["C", 0.6667, 0.6667, 0.4726], ["C", 0.8333, 0.0, 0.4726], ["C", 0.6667, 0.1667, 0.4726], ["C", 0.8333, 0.5, 0.4726], ["C", 0.0, 0.8333, 0.4726], ["C", 0.0, 0.3333, 0.4726], ["Si", 0.1667, 0.6667, 0.4315], ["Si", 0.3333, 0.0, 0.4315], ["Si", 0.1667, 0.1667, 0.4315], ["Si", 0.3333, 0.5, 0.4315], ["Si", 0.5, 0.8333, 0.4315], ["Si", 0.5, 0.3333, 0.4315], ["Si", 0.6667, 0.6667, 0.4315], ["Si", 0.8333, 0.0, 0.4315], ["Si", 0.6667, 0.1667, 0.4315], ["Si", 0.8333, 0.5, 0.4315], ["Si", 0.0, 0.8333, 0.4315], ["Si", 0.0, 0.3333, 0.4315], ["C", 1.0, 0.5, 0.418], ["C", 0.1667, 0.8333, 0.418], ["C", 0.0, 0.0, 0.418], ["C", 0.1667, 0.3333, 0.418], ["C", 0.3333, 0.6667, 0.418], ["C", 0.3333, 0.1667, 0.418], ["C", 0.5, 0.5, 0.418], ["C", 0.6667, 0.8333, 0.418], ["C", 0.5, 1.0, 0.418], ["C", 0.6667, 0.3333, 0.418], ["C", 0.8333, 0.6667, 0.418], ["C", 0.8333, 0.1667, 0.418], ["Si", 1.0, 0.5, 0.3768], ["Si", 0.1667, 0.8333, 0.3768], ["Si", 0.0, 0.0, 0.3768], ["Si", 0.1667, 0.3333, 0.3768], ["Si", 0.3333, 0.6667, 0.3768], ["Si", 0.3333, 0.1667, 0.3768], ["Si", 0.5, 0.5, 0.3768], ["Si", 0.6667, 0.8333, 0.3768], ["Si", 0.5, 1.0, 0.3768], ["Si", 0.6667, 0.3333, 0.3768], ["Si", 0.8333, 0.6667, 0.3768], ["Si", 0.8333, 0.1667, 0.3768], ["C", 0.1667, 0.6667, 0.3631], ["C", 0.3333, 0.0, 0.3631], ["C", 0.1667, 0.1667, 0.3631], ["C", 0.3333, 0.5, 0.3631], ["C", 0.5, 0.8333, 0.3631], ["C", 0.5, 0.3333, 0.3631], ["C", 0.6667, 0.6667, 0.3631], ["C", 0.8333, 0.0, 0.3631], ["C", 0.6667, 0.1667, 0.3631], ["C", 0.8333, 0.5, 0.3631], ["C", 0.0, 0.8333, 0.3631], ["C", 0.0, 0.3333, 0.3631], ["H", 0.1667, 0.6667, 0.3398], ["H", 0.3333, 0.0, 0.3398], ["H", 0.1667, 0.1667, 0.3398], ["H", 0.3333, 0.5, 0.3398], ["H", 0.5, 0.8333, 0.3398], ["H", 0.5, 0.3333, 0.3398], ["H", 0.6667, 0.6667, 0.3398], ["H", 0.8333, 0.0, 0.3398], ["H", 0.6667, 0.1667, 0.3398], ["H", 0.8333, 0.5, 0.3398], ["H", 0.0, 0.8333, 0.3398], ["H", 0.0, 0.3333, 0.3398], ["Si", 0.9951, 0.4968, 0.0011], ["Si", 0.1724, 0.8346, 0.0012], ["Si", 0.0022, 0.0018, 0.001], ["Si", 0.1675, 0.3388, 0.9996], ["Si", 0.3384, 0.6702, 0.0008], ["Si", 0.3312, 0.1665, 0.0005], ["Si", 0.5031, 0.505, 0.9996], ["Si", 0.6699, 0.8371, 0.0], ["Si", 0.5032, 0.0048, 0.9999], ["Si", 0.6662, 0.3372, 0.9992], ["Si", 0.8391, 0.6722, 0.998], ["Si", 0.8365, 0.1672, 0.9993], ["C", 0.1672, 0.6646, 0.0136], ["C", 0.3365, 0.0027, 0.0142], ["C", 0.1668, 0.1703, 0.0137], ["C", 0.3363, 0.5027, 0.0136], ["C", 0.5034, 0.8376, 0.0136], ["C", 0.5002, 0.3356, 0.0129], ["C", 0.6709, 0.6702, 0.0127], ["C", 0.8351, 0.0016, 0.0138], ["C", 0.6705, 0.1718, 0.0127], ["C", 0.8313, 0.5028, 0.0132], ["C", 0.0037, 0.8352, 0.0134], ["C", 0.9998, 0.3331, 0.0139], ["Si", 0.1668, 0.666, 0.0549], ["Si", 0.334, 0.0006, 0.055], ["Si", 0.1666, 0.1674, 0.0548], ["Si", 0.3338, 0.5003, 0.0548], ["Si", 0.5007, 0.8341, 0.0548], ["Si", 0.5002, 0.3339, 0.0545], ["Si", 0.6677, 0.6673, 0.0544], ["Si", 0.8335, 0.0004, 0.0549], ["Si", 0.6675, 0.1679, 0.0544], ["Si", 0.8325, 0.5005, 0.0546], ["Si", 0.0002, 0.8333, 0.0547], ["Si", 0.9998, 0.3328, 0.0549], ["C", 0.1667, 0.5, 0.0683], ["C", 0.3333, 0.8333, 0.0683], ["C", 0.1667, 1.0, 0.0683], ["C", 0.3333, 0.3333, 0.0683], ["C", 0.5, 0.6667, 0.0683], ["C", 0.5, 0.1667, 0.0683], ["C", 0.6667, 0.5, 0.0683], ["C", 0.8333, 0.8333, 0.0683], ["C", 0.6667, 1.0, 0.0683], ["C", 0.8333, 0.3333, 0.0683], ["C", 0.0, 0.6667, 0.0683], ["C", 0.0, 0.1667, 0.0683], ["Si", 0.1667, 0.5, 0.1095], ["Si", 0.3333, 0.8333, 0.1095], ["Si", 0.1667, 1.0, 0.1095], ["Si", 0.3333, 0.3333, 0.1095], ["Si", 0.5, 0.6667, 0.1095], ["Si", 0.5, 0.1667, 0.1095], ["Si", 0.6667, 0.5, 0.1095], ["Si", 0.8333, 0.8333, 0.1095], ["Si", 0.6667, 1.0, 0.1095], ["Si", 0.8333, 0.3333, 0.1095], ["Si", 0.0, 0.6667, 0.1095], ["Si", 0.0, 0.1667, 0.1095], ["C", 0.1667, 0.6667, 0.1232], ["C", 0.3333, 0.0, 0.1232], ["C", 0.1667, 0.1667, 0.1232], ["C", 0.3333, 0.5, 0.1232], ["C", 0.5, 0.8333, 0.1232], ["C", 0.5, 0.3333, 0.1232], ["C", 0.6667, 0.6667, 0.1232], ["C", 0.8333, 0.0, 0.1232], ["C", 0.6667, 0.1667, 0.1232], ["C", 0.8333, 0.5, 0.1232], ["C", 0.0, 0.8333, 0.1232], ["C", 0.0, 0.3333, 0.1232], ["Si", 0.1667, 0.6667, 0.1642], ["Si", 0.3333, 0.0, 0.1642], ["Si", 0.1667, 0.1667, 0.1642], ["Si", 0.3333, 0.5, 0.1642], ["Si", 0.5, 0.8333, 0.1642], ["Si", 0.5, 0.3333, 0.1642], ["Si", 0.6667, 0.6667, 0.1642], ["Si", 0.8333, 0.0, 0.1642], ["Si", 0.6667, 0.1667, 0.1642], ["Si", 0.8333, 0.5, 0.1642], ["Si", 0.0, 0.8333, 0.1642], ["Si", 0.0, 0.3333, 0.1642], ["C", 1.0, 0.5, 0.1778], ["C", 0.1667, 0.8333, 0.1778], ["C", 0.0, 0.0, 0.1778], ["C", 0.1667, 0.3333, 0.1778], ["C", 0.3333, 0.6667, 0.1778], ["C", 0.3333, 0.1667, 0.1778], ["C", 0.5, 0.5, 0.1778], ["C", 0.6667, 0.8333, 0.1778], ["C", 0.5, 1.0, 0.1778], ["C", 0.6667, 0.3333, 0.1778], ["C", 0.8333, 0.6667, 0.1778], ["C", 0.8333, 0.1667, 0.1778], ["Si", 1.0, 0.5, 0.2189], ["Si", 0.1667, 0.8333, 0.2189], ["Si", 0.0, 0.0, 0.2189], ["Si", 0.1667, 0.3333, 0.2189], ["Si", 0.3333, 0.6667, 0.2189], ["Si", 0.3333, 0.1667, 0.2189], ["Si", 0.5, 0.5, 0.2189], ["Si", 0.6667, 0.8333, 0.2189], ["Si", 0.5, 1.0, 0.2189], ["Si", 0.6667, 0.3333, 0.2189], ["Si", 0.8333, 0.6667, 0.2189], ["Si", 0.8333, 0.1667, 0.2189], ["C", 0.1667, 0.6667, 0.2327], ["C", 0.3333, 0.0, 0.2327], ["C", 0.1667, 0.1667, 0.2327], ["C", 0.3333, 0.5, 0.2327], ["C", 0.5, 0.8333, 0.2327], ["C", 0.5, 0.3333, 0.2327], ["C", 0.6667, 0.6667, 0.2327], ["C", 0.8333, 0.0, 0.2327], ["C", 0.6667, 0.1667, 0.2327], ["C", 0.8333, 0.5, 0.2327], ["C", 0.0, 0.8333, 0.2327], ["C", 0.0, 0.3333, 0.2327], ["H", 0.1667, 0.6667, 0.2559], ["H", 0.3333, 0.0, 0.2559], ["H", 0.1667, 0.1667, 0.2559], ["H", 0.3333, 0.5, 0.2559], ["H", 0.5, 0.8333, 0.2559], ["H", 0.5, 0.3333, 0.2559], ["H", 0.6667, 0.6667, 0.2559], ["H", 0.8333, 0.0, 0.2559], ["H", 0.6667, 0.1667, 0.2559], ["H", 0.8333, 0.5, 0.2559], ["H", 0.0, 0.8333, 0.2559], ["H", 0.0, 0.3333, 0.2559], ["Mg", 0.3285, 0.4905, 0.6476], ["O", 0.4319, 0.9159, 0.8515], ["O", 0.7877, 0.7665, 0.7759], ["O", 0.6223, 0.8136, 0.7345], ["Mg", 0.4105, 0.0986, 0.7155], ["O", 0.1956, 0.9508, 0.8513], ["O", 0.7847, 0.4118, 0.9024], ["O", 0.8314, 0.1548, 0.9632], ["O", 0.3935, 0.7615, 0.9105], ["O", 0.5394, 0.0824, 0.8008], ["Mg", 0.2801, 0.4185, 0.8862], ["Lu", 0.9756, 0.1726, 0.6655], ["O", 0.1905, 0.6416, 0.7503], ["O", 0.5645, 0.505, 0.8001], ["Mg", 0.6849, 0.7178, 0.8652], ["O", 0.3325, 0.3039, 0.9143], ["Lu", 0.593, 0.9801, 0.7535], ["O", 0.9919, 0.9952, 0.6336], ["Lu", 0.9066, 0.6166, 0.7006], ["O", 0.6597, 0.0998, 0.9055], ["O", 0.4072, 0.4969, 0.6854], ["O", 0.4113, 0.7702, 0.6894], ["O", 0.6978, 0.8183, 0.9054], ["Lu", 0.8441, 0.9215, 0.8099], ["O", 0.5985, 0.1019, 0.6965], ["Lu", 0.8436, 0.9975, 0.9336], ["O", 0.4953, 0.9871, 0.6326], ["O", 0.9968, 0.7945, 0.7315], ["O", 0.944, 0.2817, 0.8087], ["O", 0.5105, 0.014, 0.9644], ["Mg", 0.8609, 0.3762, 0.6534], ["O", 0.2869, 0.9447, 0.6848], ["Lu", 0.2065, 0.048, 0.7741], ["O", 0.7463, 0.6872, 0.6914], ["Mg", 0.9866, 0.5036, 0.8868], ["Mg", 0.4718, 0.6533, 0.7128], ["O", 0.4326, 0.2567, 0.6863], ["O", 0.1228, 0.1394, 0.6907], ["O", 0.9302, 0.5664, 0.8005], ["Lu", 0.2396, 0.1133, 0.8836], ["O", 0.3767, 0.9496, 0.7447], ["O", 0.4925, 0.4918, 0.6294], ["O", 0.8337, 0.7341, 0.8367], ["Lu", 0.522, 0.6814, 0.9346], ["O", 0.7335, 0.0054, 0.7897], ["O", 0.1567, 0.3215, 0.6326], ["Mg", 0.0625, 0.4681, 0.7203], ["O", 0.217, 0.269, 0.8553], ["O", 0.4276, 0.513, 0.7475], ["O", 0.6718, 0.3416, 0.6301], ["Lu", 0.2319, 0.7389, 0.6563], ["O", 0.2328, 0.464, 0.8076], ["Lu", 0.5297, 0.1757, 0.6585], ["O", 0.3502, 0.6772, 0.9648], ["O", 0.0976, 0.6249, 0.8536], ["Mg", 0.3566, 0.885, 0.9391], ["O", 0.856, 0.679, 0.9621], ["Mg", 0.4419, 0.3591, 0.7727], ["Mg", 0.2543, 0.8144, 0.877], ["Lu", 0.5719, 0.9069, 0.8819], ["O", 0.2639, 0.9489, 0.9099], ["O", 0.9756, 0.48, 0.9659], ["Mg", 0.1742, 0.1918, 0.9433], ["O", 0.0205, 0.5274, 0.6319], ["Mg", 0.4747, 0.3336, 0.9447], ["Mg", 0.0083, 0.6537, 0.7616], ["Mg", 0.2608, 0.5148, 0.7672], ["O", 0.4601, 0.7748, 0.785], ["O", 0.3527, 0.1669, 0.6301], ["O", 0.6814, 0.881, 0.8448], ["O", 0.3389, 0.2075, 0.8042], ["Lu", 0.1905, 0.0378, 0.66], ["O", 0.9419, 0.3215, 0.6886], ["Lu", 0.8321, 0.8536, 0.7245], ["Mg", 0.6773, 0.175, 0.9448], ["Mg", 0.06, 0.4887, 0.8179], ["O", 0.6601, 0.3394, 0.962], ["O", 0.8155, 0.6632, 0.6335], ["O", 0.1604, 0.8535, 0.6303], ["Mg", 0.5715, 0.68, 0.7726], ["Mg", 0.1219, 0.2609, 0.8181], ["Lu", 0.0432, 0.7598, 0.8305], ["O", 0.1086, 0.6338, 0.6923], ["Lu", 0.4369, 0.3907, 0.838], ["O", 0.0396, 0.0906, 0.7883], ["Lu", 0.5996, 0.4875, 0.6676], ["O", 0.6611, 0.8338, 0.6325], ["O", 0.0436, 0.0359, 0.9123], ["O", 0.0039, 0.0026, 0.9651], ["Lu", 0.058, 0.8487, 0.9337], ["O", 0.1186, 0.4337, 0.9004], ["Mg", 0.5521, 0.9124, 0.8175], ["O", 0.739, 0.4075, 0.6826], ["O", 0.8117, 0.9649, 0.6841], ["Lu", 0.602, 0.9297, 0.6691], ["Lu", 0.2859, 0.3164, 0.7144], ["O", 0.3507, 0.2043, 0.7435], ["O", 0.1256, 0.3451, 0.7415], ["Mg", 0.7685, 0.6045, 0.8012], ["Mg", 0.747, 0.2047, 0.7948], ["O", 0.8232, 0.1807, 0.6332], ["Mg", 0.8453, 0.5127, 0.9398], ["O", 0.1645, 0.3487, 0.964], ["O", 0.1558, 0.8421, 0.7906], ["O", 0.3357, 0.6573, 0.6298], ["Mg", 0.6333, 0.2478, 0.8841], ["O", 0.0453, 0.6524, 0.9177], ["O", 0.3237, 0.1686, 0.9652], ["O", 0.1898, 0.8356, 0.966], ["O", 0.7778, 0.1947, 0.7511], ["O", 0.8927, 0.4864, 0.7347], ["Mg", 0.7721, 0.2874, 0.7142], ["Mg", 0.2646, 0.7938, 0.7161], ["Mg", 0.8153, 0.8247, 0.6539], ["Mg", 0.9619, 0.2119, 0.7672], ["O", 0.5084, 0.5118, 0.9635], ["O", 0.6741, 0.8399, 0.9639], ["Mg", 0.3042, 0.8067, 0.7764], ["Lu", 0.1556, 0.5394, 0.9391], ["O", 0.4872, 0.5521, 0.8718], ["Mg", 0.4007, 0.0734, 0.8307], ["O", 0.4764, 0.2335, 0.8609]]}, "structure_after_r2scan": {"lattice_angstrom": [[9.228, 5.328, 0.0], [-9.228, 5.328, 0.0], [0.0, 0.0, 46.0]], "sites_fractional": [["Si", 0.0025, 0.5052, 0.5961], ["Si", 0.164, 0.8374, 0.5946], ["Si", 0.9992, 0.0004, 0.5966], ["Si", 0.1639, 0.3313, 0.5976], ["Si", 0.3343, 0.6657, 0.5946], ["Si", 0.3373, 0.1673, 0.5954], ["Si", 0.4984, 0.4994, 0.5932], ["Si", 0.6627, 0.8313, 0.5958], ["Si", 0.4985, 0.998, 0.5963], ["Si", 0.6673, 0.3369, 0.5944], ["Si", 0.8292, 0.6655, 0.5957], ["Si", 0.8308, 0.17, 0.597], ["C", 0.1682, 0.6704, 0.5822], ["C", 0.334, 0.0001, 0.5818], ["C", 0.167, 0.1665, 0.5834], ["C", 0.3291, 0.4971, 0.5817], ["C", 0.4993, 0.8336, 0.582], ["C", 0.5003, 0.3336, 0.581], ["C", 0.6652, 0.6675, 0.5812], ["C", 0.8323, 0.0019, 0.5835], ["C", 0.6644, 0.1667, 0.5826], ["C", 0.8349, 0.5023, 0.5819], ["C", 0.996, 0.8337, 0.5821], ["C", 0.9996, 0.3348, 0.5832], ["Si", 0.1669, 0.6673, 0.5411], ["Si", 0.3338, 0.9999, 0.541], ["Si", 0.1666, 0.1667, 0.5416], ["Si", 0.3318, 0.4989, 0.5409], ["Si", 0.4999, 0.8335, 0.541], ["Si", 0.5, 0.3329, 0.5405], ["Si", 0.6667, 0.6671, 0.5407], ["Si", 0.8333, 0.0005, 0.5417], ["Si", 0.6661, 0.1663, 0.5413], ["Si", 0.8338, 0.5006, 0.541], ["Si", 0.9988, 0.8334, 0.5411], ["Si", 0.0, 0.3335, 0.5417], ["C", 0.1667, 0.5, 0.5274], ["C", 0.3333, 0.8333, 0.5274], ["C", 0.1667, 1.0, 0.5274], ["C", 0.3333, 0.3333, 0.5274], ["C", 0.5, 0.6667, 0.5274], ["C", 0.5, 0.1667, 0.5274], ["C", 0.6667, 0.5, 0.5274], ["C", 0.8333, 0.8333, 0.5274], ["C", 0.6667, 1.0, 0.5274], ["C", 0.8333, 0.3333, 0.5274], ["C", 0.0, 0.6667, 0.5274], ["C", 0.0, 0.1667, 0.5274], ["Si", 0.1667, 0.5, 0.4863], ["Si", 0.3333, 0.8333, 0.4863], ["Si", 0.1667, 1.0, 0.4863], ["Si", 0.3333, 0.3333, 0.4863], ["Si", 0.5, 0.6667, 0.4863], ["Si", 0.5, 0.1667, 0.4863], ["Si", 0.6667, 0.5, 0.4863], ["Si", 0.8333, 0.8333, 0.4863], ["Si", 0.6667, 1.0, 0.4863], ["Si", 0.8333, 0.3333, 0.4863], ["Si", 0.0, 0.6667, 0.4863], ["Si", 0.0, 0.1667, 0.4863], ["C", 0.1667, 0.6667, 0.4726], ["C", 0.3333, 0.0, 0.4726], ["C", 0.1667, 0.1667, 0.4726], ["C", 0.3333, 0.5, 0.4726], ["C", 0.5, 0.8333, 0.4726], ["C", 0.5, 0.3333, 0.4726], ["C", 0.6667, 0.6667, 0.4726], ["C", 0.8333, 0.0, 0.4726], ["C", 0.6667, 0.1667, 0.4726], ["C", 0.8333, 0.5, 0.4726], ["C", 0.0, 0.8333, 0.4726], ["C", 0.0, 0.3333, 0.4726], ["Si", 0.1667, 0.6667, 0.4315], ["Si", 0.3333, 0.0, 0.4315], ["Si", 0.1667, 0.1667, 0.4315], ["Si", 0.3333, 0.5, 0.4315], ["Si", 0.5, 0.8333, 0.4315], ["Si", 0.5, 0.3333, 0.4315], ["Si", 0.6667, 0.6667, 0.4315], ["Si", 0.8333, 0.0, 0.4315], ["Si", 0.6667, 0.1667, 0.4315], ["Si", 0.8333, 0.5, 0.4315], ["Si", 0.0, 0.8333, 0.4315], ["Si", 0.0, 0.3333, 0.4315], ["C", 1.0, 0.5, 0.418], ["C", 0.1667, 0.8333, 0.418], ["C", 0.0, 0.0, 0.418], ["C", 0.1667, 0.3333, 0.418], ["C", 0.3333, 0.6667, 0.418], ["C", 0.3333, 0.1667, 0.418], ["C", 0.5, 0.5, 0.418], ["C", 0.6667, 0.8333, 0.418], ["C", 0.5, 1.0, 0.418], ["C", 0.6667, 0.3333, 0.418], ["C", 0.8333, 0.6667, 0.418], ["C", 0.8333, 0.1667, 0.418], ["Si", 1.0, 0.5, 0.3768], ["Si", 0.1667, 0.8333, 0.3768], ["Si", 0.0, 0.0, 0.3768], ["Si", 0.1667, 0.3333, 0.3768], ["Si", 0.3333, 0.6667, 0.3768], ["Si", 0.3333, 0.1667, 0.3768], ["Si", 0.5, 0.5, 0.3768], ["Si", 0.6667, 0.8333, 0.3768], ["Si", 0.5, 1.0, 0.3768], ["Si", 0.6667, 0.3333, 0.3768], ["Si", 0.8333, 0.6667, 0.3768], ["Si", 0.8333, 0.1667, 0.3768], ["C", 0.1667, 0.6667, 0.3631], ["C", 0.3333, 0.0, 0.3631], ["C", 0.1667, 0.1667, 0.3631], ["C", 0.3333, 0.5, 0.3631], ["C", 0.5, 0.8333, 0.3631], ["C", 0.5, 0.3333, 0.3631], ["C", 0.6667, 0.6667, 0.3631], ["C", 0.8333, 0.0, 0.3631], ["C", 0.6667, 0.1667, 0.3631], ["C", 0.8333, 0.5, 0.3631], ["C", 0.0, 0.8333, 0.3631], ["C", 0.0, 0.3333, 0.3631], ["H", 0.1667, 0.6667, 0.3398], ["H", 0.3333, 0.0, 0.3398], ["H", 0.1667, 0.1667, 0.3398], ["H", 0.3333, 0.5, 0.3398], ["H", 0.5, 0.8333, 0.3398], ["H", 0.5, 0.3333, 0.3398], ["H", 0.6667, 0.6667, 0.3398], ["H", 0.8333, 0.0, 0.3398], ["H", 0.6667, 0.1667, 0.3398], ["H", 0.8333, 0.5, 0.3398], ["H", 0.0, 0.8333, 0.3398], ["H", 0.0, 0.3333, 0.3398], ["Si", 0.9962, 0.4944, 0.0014], ["Si", 0.1709, 0.8312, 0.0013], ["Si", 0.0004, 0.9982, 0.0004], ["Si", 0.1675, 0.3349, 0.9997], ["Si", 0.3367, 0.6675, 0.0016], ["Si", 0.33, 0.1622, 0.0008], ["Si", 0.5012, 0.4984, 0.0], ["Si", 0.669, 0.8346, 0.0004], ["Si", 0.5037, 0.0032, 0.9992], ["Si", 0.6655, 0.3326, 0.9994], ["Si", 0.8375, 0.6669, 0.998], ["Si", 0.8363, 0.1642, 0.9988], ["C", 0.1665, 0.6624, 0.0142], ["C", 0.3361, 0.9993, 0.0141], ["C", 0.1655, 0.1666, 0.0137], ["C", 0.3357, 0.4997, 0.0137], ["C", 0.5028, 0.8358, 0.0136], ["C", 0.4995, 0.3313, 0.0134], ["C", 0.6693, 0.6665, 0.0125], ["C", 0.8346, 0.9991, 0.0137], ["C", 0.6704, 0.1684, 0.0127], ["C", 0.8313, 0.4993, 0.0133], ["C", 0.0022, 0.8321, 0.0132], ["C", 1.0, 0.3302, 0.0138], ["Si", 0.1665, 0.6656, 0.055], ["Si", 0.3341, 1.0, 0.0548], ["Si", 0.1661, 0.1667, 0.0547], ["Si", 0.3336, 0.4996, 0.0548], ["Si", 0.5006, 0.8342, 0.0547], ["Si", 0.5, 0.333, 0.0546], ["Si", 0.6675, 0.6666, 0.0542], ["Si", 0.8335, 0.0001, 0.0547], ["Si", 0.6675, 0.1671, 0.0542], ["Si", 0.8324, 0.4999, 0.0545], ["Si", 1.0, 0.8328, 0.0545], ["Si", 0.9997, 0.3321, 0.0547], ["C", 0.1667, 0.5, 0.0683], ["C", 0.3333, 0.8333, 0.0683], ["C", 0.1667, 1.0, 0.0683], ["C", 0.3333, 0.3333, 0.0683], ["C", 0.5, 0.6667, 0.0683], ["C", 0.5, 0.1667, 0.0683], ["C", 0.6667, 0.5, 0.0683], ["C", 0.8333, 0.8333, 0.0683], ["C", 0.6667, 1.0, 0.0683], ["C", 0.8333, 0.3333, 0.0683], ["C", 0.0, 0.6667, 0.0683], ["C", 0.0, 0.1667, 0.0683], ["Si", 0.1667, 0.5, 0.1095], ["Si", 0.3333, 0.8333, 0.1095], ["Si", 0.1667, 1.0, 0.1095], ["Si", 0.3333, 0.3333, 0.1095], ["Si", 0.5, 0.6667, 0.1095], ["Si", 0.5, 0.1667, 0.1095], ["Si", 0.6667, 0.5, 0.1095], ["Si", 0.8333, 0.8333, 0.1095], ["Si", 0.6667, 1.0, 0.1095], ["Si", 0.8333, 0.3333, 0.1095], ["Si", 0.0, 0.6667, 0.1095], ["Si", 0.0, 0.1667, 0.1095], ["C", 0.1667, 0.6667, 0.1232], ["C", 0.3333, 0.0, 0.1232], ["C", 0.1667, 0.1667, 0.1232], ["C", 0.3333, 0.5, 0.1232], ["C", 0.5, 0.8333, 0.1232], ["C", 0.5, 0.3333, 0.1232], ["C", 0.6667, 0.6667, 0.1232], ["C", 0.8333, 0.0, 0.1232], ["C", 0.6667, 0.1667, 0.1232], ["C", 0.8333, 0.5, 0.1232], ["C", 0.0, 0.8333, 0.1232], ["C", 0.0, 0.3333, 0.1232], ["Si", 0.1667, 0.6667, 0.1642], ["Si", 0.3333, 0.0, 0.1642], ["Si", 0.1667, 0.1667, 0.1642], ["Si", 0.3333, 0.5, 0.1642], ["Si", 0.5, 0.8333, 0.1642], ["Si", 0.5, 0.3333, 0.1642], ["Si", 0.6667, 0.6667, 0.1642], ["Si", 0.8333, 0.0, 0.1642], ["Si", 0.6667, 0.1667, 0.1642], ["Si", 0.8333, 0.5, 0.1642], ["Si", 0.0, 0.8333, 0.1642], ["Si", 0.0, 0.3333, 0.1642], ["C", 1.0, 0.5, 0.1778], ["C", 0.1667, 0.8333, 0.1778], ["C", 0.0, 0.0, 0.1778], ["C", 0.1667, 0.3333, 0.1778], ["C", 0.3333, 0.6667, 0.1778], ["C", 0.3333, 0.1667, 0.1778], ["C", 0.5, 0.5, 0.1778], ["C", 0.6667, 0.8333, 0.1778], ["C", 0.5, 1.0, 0.1778], ["C", 0.6667, 0.3333, 0.1778], ["C", 0.8333, 0.6667, 0.1778], ["C", 0.8333, 0.1667, 0.1778], ["Si", 1.0, 0.5, 0.2189], ["Si", 0.1667, 0.8333, 0.2189], ["Si", 0.0, 0.0, 0.2189], ["Si", 0.1667, 0.3333, 0.2189], ["Si", 0.3333, 0.6667, 0.2189], ["Si", 0.3333, 0.1667, 0.2189], ["Si", 0.5, 0.5, 0.2189], ["Si", 0.6667, 0.8333, 0.2189], ["Si", 0.5, 1.0, 0.2189], ["Si", 0.6667, 0.3333, 0.2189], ["Si", 0.8333, 0.6667, 0.2189], ["Si", 0.8333, 0.1667, 0.2189], ["C", 0.1667, 0.6667, 0.2327], ["C", 0.3333, 0.0, 0.2327], ["C", 0.1667, 0.1667, 0.2327], ["C", 0.3333, 0.5, 0.2327], ["C", 0.5, 0.8333, 0.2327], ["C", 0.5, 0.3333, 0.2327], ["C", 0.6667, 0.6667, 0.2327], ["C", 0.8333, 0.0, 0.2327], ["C", 0.6667, 0.1667, 0.2327], ["C", 0.8333, 0.5, 0.2327], ["C", 0.0, 0.8333, 0.2327], ["C", 0.0, 0.3333, 0.2327], ["H", 0.1667, 0.6667, 0.2559], ["H", 0.3333, 0.0, 0.2559], ["H", 0.1667, 0.1667, 0.2559], ["H", 0.3333, 0.5, 0.2559], ["H", 0.5, 0.8333, 0.2559], ["H", 0.5, 0.3333, 0.2559], ["H", 0.6667, 0.6667, 0.2559], ["H", 0.8333, 0.0, 0.2559], ["H", 0.6667, 0.1667, 0.2559], ["H", 0.8333, 0.5, 0.2559], ["H", 0.0, 0.8333, 0.2559], ["H", 0.0, 0.3333, 0.2559], ["Mg", 0.3408, 0.4957, 0.6502], ["O", 0.4094, 0.8596, 0.8522], ["O", 0.7832, 0.725, 0.7825], ["O", 0.6418, 0.789, 0.7347], ["Mg", 0.3899, 0.0517, 0.7157], ["O", 0.1851, 0.9144, 0.8527], ["O", 0.7767, 0.3532, 0.9076], ["O", 0.8324, 0.1508, 0.9629], ["O", 0.3758, 0.7264, 0.9117], ["O", 0.5058, 0.0045, 0.7989], ["Mg", 0.2792, 0.3904, 0.8863], ["Lu", 0.9734, 0.1635, 0.6648], ["O", 0.1763, 0.6177, 0.7498], ["O", 0.5481, 0.4592, 0.8023], ["Mg", 0.6745, 0.6752, 0.8681], ["O", 0.3267, 0.2734, 0.9137], ["Lu", 0.5951, 0.9463, 0.7532], ["O", 0.9978, 0.9982, 0.6332], ["Lu", 0.8951, 0.5967, 0.7054], ["O", 0.6756, 0.0572, 0.9059], ["O", 0.4324, 0.4711, 0.6851], ["O", 0.4024, 0.7245, 0.6896], ["O", 0.6882, 0.7822, 0.9069], ["Lu", 0.8313, 0.8816, 0.8132], ["O", 0.5896, 0.0818, 0.6969], ["Lu", 0.8319, 0.986, 0.9317], ["O", 0.5008, 0.9937, 0.6327], ["O", 0.9845, 0.7799, 0.7342], ["O", 0.8831, 0.226, 0.8275], ["O", 0.5126, 0.0131, 0.9635], ["Mg", 0.861, 0.3688, 0.6548], ["O", 0.2622, 0.8953, 0.6854], ["Lu", 0.1805, 0.0159, 0.7765], ["O", 0.7743, 0.6993, 0.6875], ["Mg", 0.9761, 0.4624, 0.8881], ["Mg", 0.4867, 0.6254, 0.7129], ["O", 0.3834, 0.1867, 0.6868], ["O", 0.0861, 0.0899, 0.6943], ["O", 0.9145, 0.5335, 0.8019], ["Lu", 0.2306, 0.0783, 0.8848], ["O", 0.3835, 0.9103, 0.7425], ["O", 0.4926, 0.4942, 0.6282], ["O", 0.8265, 0.6928, 0.8418], ["Lu", 0.519, 0.6687, 0.9382], ["O", 0.7, 0.9358, 0.7921], ["O", 0.1619, 0.3282, 0.6339], ["Mg", 0.0533, 0.4462, 0.7207], ["O", 0.2144, 0.2411, 0.8549], ["O", 0.4296, 0.4788, 0.7476], ["O", 0.6732, 0.3479, 0.6302], ["Lu", 0.2003, 0.708, 0.6552], ["O", 0.1313, 0.3815, 0.7974], ["Lu", 0.5348, 0.1786, 0.6599], ["O", 0.3462, 0.6735, 0.9656], ["O", 0.079, 0.5808, 0.8543], ["Mg", 0.353, 0.8676, 0.941], ["O", 0.8521, 0.6673, 0.962], ["Mg", 0.4329, 0.3192, 0.7733], ["Mg", 0.2365, 0.7728, 0.8797], ["Lu", 0.5565, 0.8617, 0.8823], ["O", 0.2571, 0.9219, 0.9108], ["O", 0.9818, 0.4792, 0.9662], ["Mg", 0.1685, 0.1769, 0.9435], ["O", 0.0122, 0.521, 0.6317], ["Mg", 0.4724, 0.3176, 0.9443], ["Mg", 0.999, 0.6307, 0.7642], ["Mg", 0.2634, 0.5035, 0.767], ["O", 0.4258, 0.7008, 0.7845], ["O", 0.3527, 0.1628, 0.6307], ["O", 0.6587, 0.8266, 0.8463], ["O", 0.3371, 0.1631, 0.8052], ["Lu", 0.1934, 0.0224, 0.6619], ["O", 0.9284, 0.3005, 0.6895], ["Lu", 0.859, 0.8752, 0.7182], ["Mg", 0.6867, 0.1762, 0.9419], ["Mg", 0.0067, 0.4349, 0.8197], ["O", 0.6592, 0.3326, 0.9626], ["O", 0.814, 0.6638, 0.6312], ["O", 0.1584, 0.8473, 0.6301], ["Mg", 0.5782, 0.6496, 0.7722], ["Mg", 0.077, 0.2221, 0.8247], ["Lu", 0.0337, 0.7233, 0.8318], ["O", 0.0849, 0.6016, 0.6924], ["Lu", 0.4362, 0.3361, 0.8399], ["O", 0.0218, 0.0688, 0.7924], ["Lu", 0.6362, 0.5092, 0.6606], ["O", 0.657, 0.826, 0.6314], ["O", 0.0341, 0.0099, 0.911], ["O", 0.999, 0.9966, 0.9645], ["Lu", 0.0458, 0.8268, 0.9339], ["O", 0.1178, 0.4066, 0.9015], ["Mg", 0.5193, 0.8367, 0.8178], ["O", 0.7225, 0.3909, 0.6835], ["O", 0.7942, 0.9602, 0.6809], ["Lu", 0.5777, 0.9043, 0.6678], ["Lu", 0.2865, 0.2875, 0.7138], ["O", 0.3283, 0.1622, 0.7448], ["O", 0.133, 0.3311, 0.7371], ["Mg", 0.7517, 0.5629, 0.8059], ["Mg", 0.7234, 0.1301, 0.8004], ["O", 0.8289, 0.1834, 0.6328], ["Mg", 0.8423, 0.4955, 0.9408], ["O", 0.1683, 0.3433, 0.9639], ["O", 0.148, 0.8136, 0.7914], ["O", 0.3376, 0.6588, 0.6304], ["Mg", 0.6522, 0.2028, 0.8813], ["O", 0.0307, 0.6278, 0.9159], ["O", 0.3209, 0.1608, 0.9657], ["O", 0.1836, 0.8263, 0.9661], ["O", 0.7856, 0.1594, 0.7552], ["O", 0.8768, 0.4546, 0.7375], ["Mg", 0.7644, 0.2572, 0.7169], ["Mg", 0.2612, 0.7532, 0.7155], ["Mg", 0.8209, 0.8314, 0.6513], ["Mg", 0.9944, 0.2246, 0.768], ["O", 0.5031, 0.4959, 0.9638], ["O", 0.6719, 0.837, 0.9642], ["Mg", 0.3038, 0.7877, 0.7762], ["Lu", 0.1572, 0.524, 0.939], ["O", 0.4816, 0.5078, 0.8711], ["Mg", 0.3851, 0.0187, 0.8308], ["O", 0.4841, 0.1846, 0.8611]]}, "definitions": "The barrier for holes is the channel's valence edge less the insulator's, and that for electrons is the insulator's conduction edge less the channel's. By our own rule, the glass's valence edge passes over one filled level for every 20 anions, which in oxides usually puts it 0.2 to 0.7 eV under the highest, and with nitrogen can put it further. Its conduction edge passes over up to as many empty levels that are spread over fewer than ten atoms.", "run_times": ["r²SCAN and HSE06 on the channel's crystal (8 atoms): 8 s on 16 vCPUs (Intel Xeon).", "melt, quench and vibrations of the glass with PET-MAD, 6 runs (110 atoms): 1,781 to 2,614 s each on 4 vCPUs (AMD EPYC).", "r²SCAN relaxation of the glass in the DFT code, 6 runs (110 atoms): 195 to 637 s each on 16 vCPUs (Intel Xeon).", "levels of the glass in the DFT code, once with HSE06 and twice with dielectric-dependent PBE0, 6 runs (110 atoms): 426 to 888 s each on 16 vCPUs (AMD EPYC, Intel Xeon).", "melt and quench of the insulator on the channel with PET-MAD, 10 runs (290 atoms): 672 to 1,357 s each on 16 vCPUs (AMD EPYC, Intel Xeon).", "r²SCAN relaxation of the stack in the DFT code, 10 runs (386 atoms): 282 to 606 s each on 16 vCPUs (Intel Xeon)."]}